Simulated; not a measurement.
{"formula": "Mn2CoPt9", "space_group": "P4/mmm", "property": "magnetic ground state among collinear orders", "method": {"name": "r²SCAN", "program": "dft", "known_error": "On metals of V to Ni other than oxides and halides in our tests, it told rightly whether a magnet has a net moment or is an antiferromagnet in 82 of 96, made strong magnets' net moments 14% too large on average, and gave moments to 13 of 22 that have no magnetic order. Its competing phases and elements may have used any of our builds. Put on one zero, their energies agreed within 0.13 meV per atom in nine of ten, but about one magnetic run in fifty ended in another state."}, "notes": ["The moments are spins alone, and a site's is that within a sphere whose radius is about 0.4 of its atom's shortest bond.", "A label such as Pt1 counts that element's sites, in the structure's order.", "The values with spin–orbit coupling rest on a further run, with no atom moved and the spins started along c. All the others leave it out.", "The polarisation is averaged over about 0.1 eV.", "Moments that are too large can reverse the polarisation's sign, as they do in iron.", "r²SCAN puts the magnetic metals Cr, Fe and Co too low in energy beside many of their compounds, so one that has been made can seem unstable, most of all where that element is among its competing phases.", "In our tests r²SCAN made most magnetic metals' net moments too large, a few by over half. A weak moment can be several times too large, and even a large one may not be real."], "caution": "Some of these results are doubtful; see the notes after them.", "values": {"magnetic_order": "ferromagnetic", "kind_of_order_is_decided_in_this_method": false, "net_moment_μB_per_formula_unit": 12.6, "magnetisation_T": 0.83, "site_moments_μB": {"Mn": 4.07, "Co": 2.36, "Pt1": 0.28, "Pt2": 0.24, "Pt3": 0.27, "Pt4": 0.26}, "spin_polarisation_at_fermi_level_percent": 21, "with_spin_orbit": {"sizes_of_spin_moments_μB": {"Mn": 4.06, "Co": 2.35, "Pt": 0.23}, "net_spin_moment_μB_per_formula_unit": 12.29}, "without_it_on_the_same_k_points": {"sizes_of_spin_moments_μB": {"Mn": 4.08, "Co": 2.37, "Pt": 0.22}, "net_spin_moment_μB_per_formula_unit": 12.28}, "list_of_orders": [{"order": "parallel spins", "energy_meV_per_magnetic_atom": 0}, {"order": "spins opposed in all of the Co–Co pairs at 3.89 Å, 4/5 of the Mn–Mn pairs at 3.90 Å and none of the Co–Mn pairs at 3.91 Å", "energy_meV_per_magnetic_atom": 7.6}, {"order": "spins opposed in half of the Co–Co pairs at 3.89 Å, 3/5 of the Mn–Mn pairs at 3.90 Å and all of the Co–Mn pairs at 3.91 Å", "energy_meV_per_magnetic_atom": 15.3}, {"order": "Co opposed to Mn (spins opposed in none of the Co–Co pairs at 3.89 Å, none of the Mn–Mn pairs at 3.90 Å and all of the Co–Mn pairs at 3.91 Å)", "energy_meV_per_magnetic_atom": 51}]}, "structure": {"cell": {"a": 3.891, "c": 11.734}, "sites": [["Mn", "2g", 0, 0, 0.3334], ["Co", "1a", 0, 0, 0], ["Pt", "1c", 0.5, 0.5, 0], ["Pt", "2e", 0, 0.5, 0.5], ["Pt", "2h", 0.5, 0.5, 0.332], ["Pt", "4i", 0, 0.5, 0.1638]], "relaxed_in": "r²SCAN", "starting_structure": "a calculated one from the Alexandria database"}, "ground_state": {"method": "r²SCAN", "program": "dft", "energy_above_hull_meV_per_atom": 4}, "notes_on_the_results": {"notes": ["By their coarse meshes of k-points, the list's energies can be several meV off.", "The magnetic order is undecided, since the lowest states are too close to rank with confidence. One of them has opposed spins and no net moment, and the values are for another.", "This is the lowest state found from 14 collinear starts. The list's distances and energies, per Mn or Co atom, are from rougher runs with fewer k-points, on the structure relaxed from parallel spins. With the two compared states relaxed and with the full k-points, the best other state lies 0.6 meV per Mn or Co atom higher. The list leaves out further states, from +26 up."]}}